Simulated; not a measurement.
{"formula": "YPt5", "space_group": "Cmmm", "property": "optical response and colour of a metal", "method": {"name": "r²SCAN", "program": "dft", "known_error": "In our tests on 21 metals, its reflectance near 633 nm missed the measured one by 4 percentage points in the median, but by 19 to 28 in copper, TiN and AuAl₂, and in an earlier test by 38 in VN."}, "notes": ["The spectrum is that of independent particles, without local fields or spin–orbit coupling. The free electrons' damping isn't calculated, but taken as 0.1 eV. The transitions between bands are smeared by 0.1 eV, and their lifetimes, which would smooth peaks and dips, are left out.", "A reflectance is a flat surface's at normal incidence, and the colour is that of its mirror reflection in daylight. They and ε are means over polarisations. The film is free-standing and has that mean ε, and the sunlight is AM1.5G. The sphere is far smaller than the wavelength, and a value for a range is a mean over photon energy.", "The lowest plasmon is taken as the first energy at which ε₁ rises through zero with an ε₂ under 2, or under 5 if that zero is sharp. The strongest peak of energy loss can lie far higher. Over 8 eV ε₁ often grazes zero, so the plasmon can be many eV wide, and another zero could have counted. Its energy hasn't been tested against measurement."], "structure": {"cell": {"a": 4.033, "b": 12.311, "c": 4.016}, "sites": [["Y", "2a", 0, 0, 0], ["Pt", "2c", 0.5, 0, 0.5], ["Pt", "4i", 0, 0.3345, 0], ["Pt", "4j", 0, 0.173, 0.5]], "relaxed_in": "r²SCAN", "starting_structure": "a calculated one from the Alexandria database"}, "values": {"unscreened_plasma_energy_of_free_electrons_eV": 4.52, "least_unscreened_plasma_energy_over_polarisations_eV": 3.9, "polarisation_of_plasmon_and_onset": "along c", "lowest_plasmon_eV": 12.84, "interband_onset_eV": null, "reflectance_percent": {"450 nm": 58, "550 nm": 56, "633 nm": 59, "650 nm": 59}, "permittivity_at_633_nm": {"ε1": -2.2, "ε2": 23}, "interband_ε2": {"0.5 eV": 86, "0.75 eV": 57, "1 eV": 48, "1.25 eV": 32, "1.5 eV": 26, "2 eV": 23, "3 eV": 15, "5 eV": 8.7}, "plasmonic_quality_−ε1/ε2_at_633_nm": 0.1, "colour_CIELAB": {"L*": 80, "a*": 1, "b*": -1, "C*": 1}, "sunlight_absorbed_by_an_opaque_piece_percent": 37, "daylight_through_a_10_nm_film_percent": 20, "width_of_hyperbolic_range_eV": 0.0, "absorption_of_a_small_sphere_in_water_um2_per_um3": {"400 to 700 nm": 14, "700 to 1350 nm": 4.5}, "mean_interband_ε2_from_800_to_2500_nm": 47}, "ground_state": {"method": "r²SCAN", "program": "dft", "energy_above_hull_meV_per_atom": 65, "magnetic_order": "none"}, "notes_on_the_results": {"notes": ["The free electrons' plasma energy is 4.52 eV (4.7 along a, 3.9 along b and 4.9 along c). The plasmon is given for light polarised along c, where the crystal conducts best. That polarisation's ε₁ first rises through zero at 3.63 eV, but with an ε₂ of 9.1 that is too damped to count as a plasmon. The lowest zero that is sharp, or has little loss, is the plasmon at 12.84 eV.", "For light polarised along c, the ε₂ of the transitions between bands is already over 1 at 0.3 eV, the lowest energy that is looked at, so no onset is given. A clear window, in which it stays under 1 just above the plasmon, is looked for only where the plasmon lies under 5 eV.", "At 633 nm, by axis, ε is −4.7 + 23i along a, 3.2 + 26i along b and −5.3 + 21i along c. Depending on the polarisation, it reflects 60% along a, 56% along b and 60% along c, a contrast of 4 points.", "The absorption of a small sphere of it in water has no strong, clear peak between 0.5 and 5 eV, but rises to 57 μm² per μm³ by 5 eV. The sphere's plasmon needs ε₁ near −3.5 and a small ε₂.", "From 1.59 eV to 2.57 eV, ε₁ is negative for one polarisation and positive for another, and that is the widest of several such stretches. But to count as hyperbolic it has to be larger in size than ε₂ in both, and no such range is 0.05 eV wide. Within that stretch it comes nearest at 1.80 eV, where ε is −3.2 + 24i along a, 4.4 + 25i along b and −7.7 + 22i along c.", "The remaining notes are on the crystal's structure and ground state.", "The crystal lies 65 meV per atom above another structure of this formula, one built by analogy with a form of CePt₅, in space group P6/mmm."]}, "run_times": {"this_property": ["r²SCAN single point with independent-particle optics (6 atoms, 576 k-points, 288-point k-mesh for the optics, 113 bands, k·p interpolation between the k-points): 2.6 min on 4 vCPUs (Intel Xeon)."]}}